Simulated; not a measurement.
{"formula": "Ba3ZnSb2O9", "space_group": "P6_3/mmc", "property": "relaxed structure and ground state", "method": {"name": "revPBE", "program": "dft", "in_general": "The crystal is relaxed with density functional theory in a plane-wave PAW code, using revPBE, a GGA functional, with spin. DFT starts from a learned potential's guess (PET-MAD or PET-OMat) where that lies near the starting structure, and from the starting structure too where the guess goes far. A few collinear magnetic orders are tried wherever a moment survives, and the relaxation keeps the starting symmetry unless such an order lowers it. All this is at 0 K, for perfectly ordered crystals, without zero-point energy, spin–orbit coupling, a Hubbard U or long-range dispersion forces."}, "structure": {"cell": {"a": 5.976, "c": 14.818}, "sites": [["Ba", "2b", 0, 0, 0.25], ["Ba", "4f", "1/3", "2/3", 0.0857], ["Zn", "2a", 0, 0, 0], ["Sb", "4f", "1/3", "2/3", 0.6524], ["O", "6h", 0.5184, 0.0368, 0.25], ["O", "12k", 0.1699, 0.3398, 0.5844]], "relaxed_in": "revPBE", "starting_structure": "a measured one from the Crystallography Open Database", "before_relaxation": {"space_group": "P6_3/mmc", "cell": {"a": 5.854, "c": 14.45}, "sites": [["Ba", "2b", 0, 0, 0.25], ["Ba", "4f", "1/3", "2/3", 0.0898], ["Zn", "2a", 0, 0, 0], ["Sb", "4f", "1/3", "2/3", 0.6518], ["O", "6h", 0.5191, 0.0382, 0.25], ["O", "12k", 0.1693, 0.3386, 0.5843]]}}, "values": {"volume_Å3_per_atom": 15.27, "density_g_per_cm3": 6.27, "formation_energy_eV_per_atom": -1.893, "band_gap_eV": 1.91, "least_direct_gap_eV": 1.91, "magnetic_order": "none"}, "measured": ["Measured at an unlisted temperature: a = 5.854 Å and c = 14.450 Å (Lufaso et al., Chemistry of Materials, 2005; COD 4000605). The relaxed volume is 6.9% larger. In the measured cell, the relaxed fractional coordinates put every atom within 0.06 Å of its measured place."], "notes_on_the_results": {"notes": ["Relaxed Ba₃ZnSb₂O₉: space group P6_3/mmc, 30 atoms in the primitive cell, 15.27 Å³ per atom, 6.27 g/cm³", "Neighbours: Ba1 has 12 O (6 at 2.99 and 6 at 3.02 Å) [BaO₁₂ anticuboctahedron]. Ba2 has 12 O (6 at 2.99, 3 at 3.04 and 3 at 3.10 Å) [BaO₁₂ cuboctahedron]. Zn has 6 O at 2.16 Å [ZnO₆ octahedron]. Sb has 6 O (3 at 1.97 and 3 at 2.11 Å) [SbO₆ octahedron, angles 78 to 96°]. O1 has 2 Sb at 2.11 Å (87° apart) and 4 Ba (2 at 2.99 and 2 at 3.10 Å). O2 has 1 Sb at 1.97 Å, 1 Zn at 2.16 Å (Sb–O–Zn 175°) and 4 Ba (2 at 2.99, 1 at 3.02 and 1 at 3.04 Å). The shortest Sb–Sb distance is 2.89 Å, Ba–Sb 3.53 Å and Ba–Zn 3.68 Å.", "Formation energy: −1.893 eV per atom, from bcc Ba (space group Im-3m), hcp Zn (space group P6_3/mmc), rhombohedral Sb (space group R-3m) and O₂ molecules.", "Magnetism: no moments survive from a start with parallel spins.", "Band gap (revPBE): 1.91 eV, direct, at Γ."]}, "run_times": {"this_calculation": ["revPBE single point, 2 runs (30 atoms): 20 s (32 k-points, spin-polarised) and 27 s (147 k-points) on 4 vCPUs (Intel Xeon).", "revPBE relaxation (30 atoms, 32 k-points, 8 steps): 32 s on 4 vCPUs (Intel Xeon).", "revPBE single point with band energies (30 atoms, 32 k-points, bands at 40 k-points): 15 s on 16 vCPUs (AMD EPYC).", "revPBE single point with band energies (30 atoms, 32 k-points, bands at 3 k-points): 14 s on 4 vCPUs (Intel Xeon).", "Together these used 10 vCPU-minutes."]}}